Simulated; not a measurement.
{"formula": "Mg5CdO6", "space_group": "C2/m", "property": "lattice thermal conductivity", "of": {"temperature_K": 300}, "method": {"name": "the phonons' Boltzmann equation with three-phonon, four-phonon and isotope scattering, and wave-like tunnelling between branches, on forces from r²SCAN", "program": "The DFT code, phono3py 4.13 and FourPhonon 1.3, with our own scripts for the force constants", "known_error": "In our test of r²SCAN near 300 K on 44 crystals that are bonded in three dimensions, it lay typically 13% above single crystals' measured values and 50% above polycrystals', and one in ten was off by a factor of 2."}, "notes": ["Mg and Cd are ordered here on sites with like surroundings, over which a real sample may mix them at random. The conductivity is the ordered model's. Scattering by disorder is left out, so the disordered alloy's may be several times lower, above all where it mixes unlike masses.", "The conductivity is a mean over directions, for the perfect lattice as it is at 0 K, whether or not that survives to this temperature.", "The force constants were fitted to the forces in 118 randomly displaced supercells, with Born charges found by perturbation theory with r²SCAN.", "The strongest bonds set the cubic forces' share, which says little of a loosely held atom.", "The carriers' medians are weighted by the heat that each mode carries, and that of the free path needn't be the product of the other two. These medians follow whichever modes still carry the heat, so more scattering can raise them.", "Branches are counted from the lowest at each wavevector.", "The phonons' mesh has 810 wavevectors, and a listed mode's share of the heat is that of all its equivalent wavevectors together. The modes nearest Γ also stand for the longer waves that the mesh misses, so their shares, and those of the lowest frequencies, depend on the mesh.", "Tunnelling between branches is in the conductivity, and is left out of the shares of the heat and of the medians.", "The grains' walls are taken to scatter every phonon. The values by axis within one grain have the bulk crystal's tunnelling.", "This cell is nearly made up of copies of a smaller one, whose branches it folds together, so tunnelling's share isn't settled. In our test, on structures that a learned potential relaxed and with its forces, practically pure MgO, Si and AlN in cells of 16 to 64 atoms got 11 to 25% less conductivity than in their own cells, and up to 22% of it counted as tunnelling, against under 1%.", "An element's sites are numbered in the order in which the structure lists them.", "Wavevectors q are in the reciprocal axes of the conventional cell.", "The remaining notes are on the crystal's structure and ground state.", "The gap in r²SCAN is typically 20 to 30% too narrow, by our tests."], "values": {"conductivity_W_per_m_K": 9.1, "conductivity_by_axis_W_per_m_K": {"a": 9.4, "b": 8.2, "c": 10}, "principal_conductivities_W_per_m_K": [8.2, 9.2, 10], "isotopically_pure_conductivity_W_per_m_K": 9.4, "conductivity_in_100_nm_grains_W_per_m_K": 5.7, "conductivity_by_axis_within_one_100_nm_grain_W_per_m_K": {"a": 5.9, "b": 4.9, "c": 6.3}, "frequency_below_which_heat_is_carried_in_100_nm_grains_cm-1": {"50%": 123, "90%": 362}, "percent_of_heat_by_the_lowest_three_branches_in_100_nm_grains": 56, "lattice_thermal_diffusivity_mm2_per_s": 2.8, "isochoric_heat_capacity_MJ_per_m3_K": 3.22, "heat_carriers": {"median_free_path_nm": 43, "median_speed_km_per_s": 4.5, "median_lifetime_ps": 8.5, "percent_of_heat_capacity_that_carries_half_the_heat": 0.44}, "frequency_below_which_heat_is_carried_cm-1": {"50%": 82, "90%": 304}, "percent_of_heat_by_frequency_cm-1": {"0 to 50": 18, "50 to 100": 40, "100 to 150": 14, "150 to 200": 3, "200 to 250": 8, "250 to 300": 6, "300 to 350": 3, "350 to 400": 3, "over 400": 4}, "percent_of_heat_by_branch": {"1": 14, "2": 37, "3": 21, "4": 2, "5": 3, "6": 4, "7 to 36": 18}, "modes_that_carry_the_most_heat": [{"branch": 2, "at": "q = (0, 1/5, 0)", "equivalent_wavevectors": 2, "frequency_cm-1": 37, "speed_km_per_s": 5.0, "lifetime_ps": 130, "percent_of_heat": 6.0}, {"branch": 2, "at": "q = (1/9, 0, −1/9)", "equivalent_wavevectors": 2, "frequency_cm-1": 44, "speed_km_per_s": 4.9, "lifetime_ps": 110, "percent_of_heat": 5.0}, {"branch": 3, "at": "q = (0, 0, 1/9)", "equivalent_wavevectors": 2, "frequency_cm-1": 62, "speed_km_per_s": 8.0, "lifetime_ps": 37, "percent_of_heat": 4.2}, {"branch": 1, "at": "q = (1/9, 0, −1/9)", "equivalent_wavevectors": 2, "frequency_cm-1": 44, "speed_km_per_s": 4.9, "lifetime_ps": 85, "percent_of_heat": 3.8}, {"branch": 2, "at": "q = (0, 1/5, 1/9)", "equivalent_wavevectors": 4, "frequency_cm-1": 54, "speed_km_per_s": 4.9, "lifetime_ps": 51, "percent_of_heat": 3.8}, {"branch": 2, "at": "q = (1/9, 1/5, 0)", "equivalent_wavevectors": 4, "frequency_cm-1": 53, "speed_km_per_s": 4.9, "lifetime_ps": 48, "percent_of_heat": 3.6}, {"branch": 3, "at": "q = (1/9, 0, 0)", "equivalent_wavevectors": 2, "frequency_cm-1": 62, "speed_km_per_s": 8.0, "lifetime_ps": 31, "percent_of_heat": 3.5}, {"branch": 3, "at": "q = (0, 1/5, 0)", "equivalent_wavevectors": 2, "frequency_cm-1": 60, "speed_km_per_s": 7.9, "lifetime_ps": 18, "percent_of_heat": 2.1}], "heat_capacity_weighted_anharmonic_linewidth_percent_of_frequency": 1.6, "cubic_forces_at_classical_thermal_displacements_percent_of_harmonic": 14, "four_phonon_percent_of_heat_carrying_phonons_scattering": 7, "tunnelling_percent_of_conductivity": null}, "structure": {"cell": {"a": 5.284, "b": 9.145, "c": 5.275, "beta": 109.63}, "sites": [["Mg", "2a", 0, 0, 0], ["Mg", "4g", 0, 0.3331, 0], ["Mg", "4h", 0, 0.1675, 0.5], ["Cd", "2d", 0, 0.5, 0.5], ["O", "4i", 0.2371, 0, 0.7657], ["O", "8j", 0.2373, 0.1761, 0.2434]], "relaxed_in": "r²SCAN", "starting_structure": "a calculated one from the Alexandria database"}, "ground_state": {"method": "r²SCAN", "program": "dft", "energy_above_hull_meV_per_atom": 55, "magnetic_order": "none"}, "notes_on_the_results": {"notes": ["The direction of the lowest principal value lies along b.", "The conductivity would be 8% higher without four-phonon scattering, and unchanged in the relaxation-time approximation.", "Our own correction for the longest sound waves, which phono3py's mesh samples poorly, gives 16% of the conductivity.", "Tunnelling isn't calculated again for the mean values without four-phonon scattering, with one isotope of each element and in grains, but is held at 0.63 W/(m K).", "By the fitted force constants, the lowest optical mode at Γ is 165 cm⁻¹, with 57% of its kinetic energy on Cd, 22% on Mg (13% on Mg3) and 21% on O (12% on O1); and the lowest mode of the waves that double the cell, at q = (0, 0, 1/2), is 120 cm⁻¹, moving the atoms mostly along a, with 79% of its kinetic energy on Cd and 13% on Mg (13% on Mg3).", "A separate calculation of its harmonic spectrum, by frozen waves, found no imaginary mode at its own wavevectors."]}, "run_times": {"this_property": ["Drawing of randomly displaced supercells: 2 s on 4 vCPUs (AMD EPYC).", "r²SCAN single point, 34 runs: from 7 s (36 atoms, 24 k-points) to 18 s (60 atoms, 16 k-points) on 16 vCPUs (AMD EPYC), summing to 6.3 min.", "r²SCAN single point, 88 runs: from 8 s (36 atoms, 2×2×2 k-mesh) to 26 s (48 atoms, 12 k-points) on 4 vCPUs (AMD EPYC), summing to 23 min.", "r²SCAN DFPT permittivity and Born charges with their ground state (12 atoms, 100 k-points, further k-points of its own for the field's response): 13 s on 16 vCPUs (AMD EPYC).", "phono3py and FourPhonon, phonon Boltzmann transport with three-phonon scattering and randomly sampled four-phonon processes, after a fit of force constants to given forces (12 atoms, 810 three-phonon q-points): 6.3 min on 16 vCPUs (AMD EPYC).", "Together these used 5.0 vCPU-hours."]}}